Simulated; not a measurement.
{"formula": "Cu2ZnGeSe4", "space_group": "I-42m", "property": "relaxed structure and ground state", "method": {"name": "RPBE", "program": "dft", "in_general": "The crystal is relaxed with density functional theory in a plane-wave PAW code, using RPBE, a GGA functional, with spin. DFT starts from a learned potential's guess (PET-MAD or PET-OMat) where that lies near the starting structure, and from the starting structure too where the guess goes far. A few collinear magnetic orders are tried wherever a moment survives, and the relaxation keeps the starting symmetry unless such an order lowers it. All this is at 0 K, for perfectly ordered crystals, without zero-point energy, spin–orbit coupling, a Hubbard U or long-range dispersion forces."}, "values": {"volume_Å3_per_atom": 23.47, "density_g_per_cm3": 5.14, "formation_energy_eV_per_atom": -0.324, "band_gap_eV": 0.0, "magnetic_order": "none"}, "structure": {"cell": {"a": 5.727, "c": 11.453}, "sites": [["Cu", "4d", 0, 0.5, 0.25], ["Zn", "2a", 0, 0, 0], ["Ge", "2b", 0, 0, 0.5], ["Se", "8i", 0.2448, 0.2448, 0.3705]], "relaxed_in": "RPBE", "starting_structure": "a calculated one from the Materials Project", "before_relaxation": {"space_group": "I-42m", "cell": {"a": 5.653, "c": 11.291}, "sites": [["Cu", "4d", 0, 0.5, 0.25], ["Zn", "2a", 0, 0, 0], ["Ge", "2b", 0, 0, 0.5], ["Se", "8i", 0.2456, 0.2456, 0.3699]]}}, "notes_on_the_results": {"notes": ["Relaxed Cu₂ZnGeSe₄: space group I-42m, 8 atoms in the primitive cell, 23.47 Å³ per atom, 5.14 g/cm³", "Neighbours: Cu has 4 Se at 2.45 Å [CuSe₄ tetrahedron]. Zn has 4 Se at 2.54 Å [ZnSe₄ tetrahedron]. Ge has 4 Se at 2.48 Å [GeSe₄ tetrahedron]. Se has 2 Cu at 2.45 Å, 1 Ge at 2.48 Å and 1 Zn at 2.54 Å.", "Formation energy: −0.324 eV per atom, from fcc Cu (space group Fm-3m), hcp Zn (space group P6_3/mmc), Ge (space group Fd-3m) and trigonal Se (space group P3_121).", "Magnetism: no moments. No lower state came from starting with parallel spins.", "Band gap (RPBE): none, or under 0.05 eV, as the valence and conduction bands touch or nearly do. The density of states at the Fermi level, averaged over about 0.1 eV, is 0.03 per eV per atom."]}, "run_times": {"this_calculation": ["RPBE single point, 5 runs (8 atoms): from 7 s (200 k-points, light settings) to 15 s (432 k-points) on 4 vCPUs, summing to 61 s.", "RPBE relaxation (8 atoms, 245 k-points, 6 steps): 27 s on 4 vCPUs (AMD EPYC).", "RPBE single point with band energies, 2 runs (8 atoms, 245 k-points): 12 s (bands at 3 k-points) and 26 s (bands at 105 k-points) on 4 vCPUs (AMD EPYC).", "RPBE single point with band energies (8 atoms, 245 k-points, bands at 336 k-points): 59 s on 16 vCPUs (Intel Xeon).", "Together these used 24 vCPU-minutes."]}}